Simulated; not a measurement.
{"series": "the step X• + NH₃ → X–NH₂ + H (X is the site's own atom), at the dangling bonds in a stack of Al₂O₃ on In-terminated InAs(001)", "what_changes": "the site", "about": "These values are gathered from the members' own records, and the series may have further members that aren't given here. A pair of members is compared in the methods that have both. The methods disagree on it if two put it in opposite orders, each by more than any stated margin, and it's otherwise too close to tell if one is within that margin. Signs are counted likewise. A percentage is null where the mean size is within the margin. Agreement between methods doesn't show that they're right.", "quantities": [{"quantity": "the reverse barrier, in eV", "methods_and_checks": ["Plane-wave PAW DFT, with waves that fade out about a cutoff of 510 eV and end at 561, the one k-point (¼, ¼, ¼) and 0.01 eV of Gaussian smearing. A learned potential proposed each route, and r²SCAN and HSE06 each relaxed its ends and its elastic band, unless a member's note says otherwise. The other hybrids are single points on HSE06's path, and the other functionals on r²SCAN's. Each member has its own lowest route, so the partner atoms can differ, as well as what the series changes. A route has a start and an end. Each is this route's own local minimum, with the reactants or the products side by side, and their lowest form can lie well under it. A site alone was relaxed once from the clean stack's structure, with no search for lower forms. Against 10 measured activation energies of H₂'s reaction with dangling bonds and of the H's loss, with zero-point terms, HSE06 was 0.35 eV off on average (16% of their size). That missed our marks, but beat predicting no change between like cases. The others' mean misses were: HISS 0.36 eV (17%), r²SCAN 0.39 eV (18%). At the Si and Ge of a channel, its barriers counted from H₂ in the gas were on average 0.33 eV too low (21%), and its energies to free an H atom 0.48 eV too high (18%). Some of the measured barriers count from H₂ dissolved in the oxide, which could move that first error by 0.1 eV (6%) either way. Those are all in Si, SiGe, SiC or SiO₂, and no other material's, passivant's or step's energy was checked."], "members": [{"member": "a dangling bond on In, backed by two As and one O, at H112, 0.7 Å into the InAs from interface 2, the lower cation-terminated (001) face of InAs under Al₂O₃", "note": "In r²SCAN the H that is given off ends bonded to As13, and not as a free atom. In r²SCAN the path passes a well of at least 0.25 eV, so it is more than one step, and only one of its tops was climbed. The hybrids' values are single points on r²SCAN's path. In HSE06, HISS, r²SCAN, r²SCAN+rVV10 and RPBE throughout the step a carrier stays in the stack's own bands, or on atoms further from the site, so the reacting atoms have another charge than the cell's, and the energies have no correction.", "HSE06": 1.0, "HISS": 0.98, "r²SCAN": 1.01, "r²SCAN+rVV10": 1.02, "RPBE": 0.96}, {"member": "a dangling bond on In, backed by two As and two O, at H100, 1.0 Å into the InAs from interface 1, the upper cation-terminated (001) face of InAs under Al₂O₃", "note": "In HSE06 the H that is given off ends bonded to As77, and not as a free atom. In HSE06 and r²SCAN the program warned that an end may lie above its minimum, which would make the barrier from it too low. In HSE06 and r²SCAN an atom over 5 Å away moves by over 0.4 Å between the ends, so the energies may include a change in the stack itself. In HSE06 the path dips at least 0.07 eV under its start on that side of the top, so the barrier from that dip is higher. In r²SCAN the H that is given off ends bonded to As77 and In87, and not as a free atom. In r²SCAN another route's start, with the reactants placed otherwise, lies 0.27 eV under this one's, so the barrier from there is that much higher. The two paths differ in whether O186–Al255 and In87–H260 change, so some of the functionals' spread may come from that.", "HSE06": 1.0, "HISS": 1.15, "LC-ωPBE": 1.32, "r²SCAN": 0.97, "r²SCAN+rVV10": 0.97, "RPBE": 0.83}], "agreement": {"margin": 0.05, "all methods": {"on_each_member's_sign": {"agree": 2, "disagree": 0}, "on_each_pair's_order": {"agree": 0, "disagree": 1}}, "HISS against HSE06": {"on_each_member's_sign": {"agree": 2, "disagree": 0}, "on_each_pair's_order": {"agree": 0, "disagree": 0, "too_close_to_tell": 1}, "mean_difference": 0.065, "mean_absolute_difference_as_percent_of_the_mean_size": 8.5, "mean_absolute_difference_in_changes_between_members_as_percent_of_their_mean_size": null}, "r²SCAN against HSE06": {"on_each_member's_sign": {"agree": 2, "disagree": 0}, "on_each_pair's_order": {"agree": 0, "disagree": 0, "too_close_to_tell": 1}, "mean_difference": -0.01, "mean_absolute_difference_as_percent_of_the_mean_size": 2.0, "mean_absolute_difference_in_changes_between_members_as_percent_of_their_mean_size": null}, "r²SCAN+rVV10 against HSE06": {"on_each_member's_sign": {"agree": 2, "disagree": 0}, "on_each_pair's_order": {"agree": 0, "disagree": 0, "too_close_to_tell": 1}, "mean_difference": -0.005, "mean_absolute_difference_as_percent_of_the_mean_size": 2.5, "mean_absolute_difference_in_changes_between_members_as_percent_of_their_mean_size": null}, "RPBE against HSE06": {"on_each_member's_sign": {"agree": 2, "disagree": 0}, "on_each_pair's_order": {"agree": 0, "disagree": 0, "too_close_to_tell": 1}, "mean_difference": -0.105, "mean_absolute_difference_as_percent_of_the_mean_size": 10.5, "mean_absolute_difference_in_changes_between_members_as_percent_of_their_mean_size": null}}}]}